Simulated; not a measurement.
{"formula": "HgCd3Te4", "space_group": "P-43m", "property": "point defect", "of": {"defect": "interstitial Te"}, "method": {"name": "HSE06 supercell at one k-point, with the atoms held where r²SCAN+rVV10 left them after a search in PBEsol, and corrected for its size", "program": "VASP 6.6.1, with our DFT code for the band gap and the permittivities, and pydefect 0.10.1 for the correction", "known_error": "This sort of defect wasn't checked systematically, but donors' levels deeper than 0.1 eV were 0.3 eV from measured ones on average, and anion vacancies' 0.5 eV."}, "notes": ["Charges from +4 to −2 were calculated, in a supercell of 48 atoms whose images lie 11.3 Å apart. There, at one mean-value k-point, away from Γ, VASP relaxed 23 defect structures with PBEsol, and then, with r²SCAN+rVV10, the best at each charge that the defect held. A relaxation stops, often at its first step in the second functional, once it is predicted to gain under 4 meV more in the first or 8 meV in the second, and that gain is counted. One that runs out of steps may have up to 50 meV left. The size correction (after Kumagai and Oba) uses a static permittivity of 13.2.", "Each charge's spin was chosen in PBEsol, at a k-point that splits degenerate levels, so a higher one may be the true one. Only its likeliest places were calculated, so a lower one may have been missed. Only the nearest neighbours are listed, so longer bonds may be left out.", "The remaining notes are on the crystal's structure and ground state.", "The ground state's two gaps alone don't show whether spin–orbit coupling has inverted the bands.", "Without spin–orbit coupling, a narrow gap in r²SCAN+rVV10 of a compound of Sb, Te, Hg or Tl can be too wide as well as too narrow.", "With spin–orbit coupling a gap in r²SCAN+rVV10 is usually too narrow, unless the bands are inverted, so it needn't be nearer the real one than the gap without."], "caution": "Some of these results are doubtful; see the notes after them.", "values": {"host_band_gap_eV": 1.12, "stable_charges": [2, 1, 0], "transition_levels": [{"charges": "+2/+1", "above_valence_band_eV": 0.25, "below_conduction_band_eV": 0.87}, {"charges": "+1/0", "above_valence_band_eV": 0.3, "below_conduction_band_eV": 0.82}]}, "structure": {"cell": {"a": 6.519}, "sites": [["Hg", "1a", 0, 0, 0], ["Cd", "3c", 0, 0.5, 0.5], ["Te", "4e", 0.2506, 0.2506, 0.2506]], "relaxed_in": "r²SCAN+rVV10", "starting_structure": "an ordered model of a disordered alloy, made by putting other elements into a structure from the Materials Project or the Crystallography Open Database and relaxing it with the learned potential PET-OMat"}, "ground_state": {"method": "r²SCAN+rVV10", "program": "our DFT code", "energy_above_hull_meV_per_atom": 4, "magnetic_order": "none"}, "notes_on_the_results": {"notes": ["VASP then ran HSE06 on four of the defect's structures and on the perfect cell, with the atoms held. Those are the states that were stable in r²SCAN or might become so, and the hybrid hasn't tested any other charge. The valence-band top is the perfect cell's highest level, moved by r²SCAN's step from its k-point to the true top, and the gap of 1.1 eV is HSE06's by our DFT code. These values leave out spin–orbit coupling, which narrows the ground state's gap by 0.26 eV.", "As the Fermi level rises through the gap, the defect's charge goes from +2 to +1, then 0. (+2/+1) lies 0.25 eV above the valence-band top and 0.87 eV below the conduction-band bottom. (+1/0) lies 0.30 eV above the valence-band top and 0.82 eV below the conduction-band bottom. No negative state was found to be stable in the gap.", "Counting from the valence-band top, the study from r²SCAN+rVV10's energies, in the same gap, has (+2/+1) at 0.18 eV; (+1/0) at 0.29 eV.", "At a charge of 0, it has 2 Cd at 2.75 to 2.91 Å and 1 Te at 2.77 Å, and one Te atom has moved 1.5 Å away from it. At a charge of +1, with one unpaired electron and 64% of the atoms' spin on two Te, it has 2 Te at 2.74 to 3.29 Å and 2 Cd at 2.80 to 3.06 Å, and one Te atom has moved 1.1 Å away from it. At a charge of +2, it has 3 Te at 2.91 to 2.94 Å and 3 Cd at 3.05 Å.", "That near the valence-band top, and at so high a charge, (+2/+1) may not lie in the gap at all, given the error of the correction for the cell's size.", "The charge +1 is stable by only 0.02 eV, which is within this method's error, so it may not be stable at all.", "Another form of this crystal is 1 meV per atom lower, so this one may be unstable to a distortion that this supercell can't hold."]}, "run_times": {"this_property": ["Our DFT code, r²SCAN single point, 2 runs (8 atoms): 6 s (32 k-points) and 10 s (128 k-points) on 4 vCPUs (AMD EPYC).", "Our DFT code, r²SCAN single point with band energies, 3 runs (8 atoms, 5×5×5 k-mesh): from 9 s (bands at 2 k-points) to 16 s (bands at 36 k-points) on 4 vCPUs (AMD EPYC), summing to 35 s.", "Our DFT code, HSE06 single point (8 atoms, 54 k-points): 28 s on 16 vCPUs (AMD EPYC).", "Our DFT code, r²SCAN DFPT Γ-point phonons, permittivity and Born charges with their ground state (8 atoms, 128 k-points, 128-point k-mesh for the density and further k-points of its own for the field's response): 70 s on 16 vCPUs (AMD EPYC).", "pydefect, finite-size charge corrections, 27 runs: 2 to 4 s each on 4 vCPUs, summing to 66 s.", "Its runs, timed or not, include those on the perfect crystal, and the semilocal search for the defect's structures."]}}